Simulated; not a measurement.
{"formula": "C16H13Cl2N3S", "space_group": "C2/c", "property": "Bader charges", "method": {"name": "r²SCAN+rVV10, with Bader's analysis of the density", "program": "our DFT code", "known_error": "In our tests on over 100 crystals, our DFT code's and VASP's mean charges of an element differed by 0.01 e in the median, and by about 0.3 e at most, in perchlorates, where our DFT code's match a calculation with all the electrons."}, "notes": ["Sites are numbered by element in the order of the structure's list, and are given only where an element's atoms differ by 0.05 e or more.", "A Bader charge is not an oxidation state: in a salt it's usually smaller, and in an alloy it also counts how the atoms share the space.", "Our own script averages the atoms' charges, and gives any maximum of the density on a bond between two like atoms of a non-metal or metalloid to those atoms."], "caution": "The crystal's structure or ground state is in some doubt; see the notes after the results.", "values": {"mean_charges_e": {"C": 0.19, "H": 0.12, "N": -1.32, "S": -0.17, "Cl": -0.25}, "charges_of_unlike_sites_e": {"C1": 0.21, "C2": -0.24, "C3": 0.45, "C4": 0.03, "C5": -0.03, "C6": -0.02, "C7": 0.56, "C8": 0.56, "C9": -0.02, "H1": 0.5, "H2": 0.14, "H3": 0.07, "H4": 0.08, "H5": 0.09, "H6": 0.09, "H7": 0.09, "N1": -1.35, "N2": -1.3}, "mean_basin_volumes_Å3": {"C": 10.1, "H": 5.8, "N": 14.2, "S": 33.3, "Cl": 30.7}}, "structure": {"cell": {"a": 7.624, "b": 17.585, "c": 11.159, "beta": 91.51}, "sites": [["C", "4e", 0, 0.1917, 0.25], ["C", "4e", 0, 0.7924, 0.25], ["C", "8f", 0.0919, 0.0867, 0.8375], ["C", "8f", 0.0943, 0.1648, 0.8381], ["C", "8f", 0.1585, 0.4432, 0.4108], ["C", "8f", 0.1646, 0.4797, 0.8855], ["C", "8f", 0.183, 0.0385, 0.9271], ["C", "8f", 0.2338, 0.4177, 0.5184], ["C", "8f", 0.2436, 0.4309, 0.9679], ["H", "4e", 0, 1.0082, 0.25], ["H", "8f", 0.1194, 0.1581, 0.2455], ["H", "8f", 0.0984, 0.4028, 0.349], ["H", "8f", 0.1115, 0.4568, 0.8022], ["H", "8f", 0.1691, 0.1948, 0.9064], ["H", "8f", 0.2299, 0.3579, 0.542], ["H", "8f", 0.2473, 0.3705, 0.9493], ["N", "4e", 0, 0.9503, 0.25], ["N", "8f", 0.187, 0.0362, 0.4022], ["S", "4e", 0, 0.6959, 0.25], ["Cl", "8f", 0.0175, 0.2482, 0.3822]], "relaxed_in": "r²SCAN+rVV10", "starting_structure": "a measured one from the Crystallography Open Database"}, "ground_state": {"method": "r²SCAN+rVV10", "program": "our DFT code", "energy_above_hull_meV_per_atom": 286, "magnetic_order": "none"}, "notes_on_the_results": {"notes": ["The remaining notes are on the crystal's structure and ground state.", "In our tests on crystals of molecules, so narrow a gap in r²SCAN+rVV10 was typically 25 to 40% narrower than HSE06's, which may itself be too narrow."]}, "run_times": {"this_property": ["Our DFT code, r²SCAN+rVV10 single point with Bader charges (70 atoms, 60 k-points): 49 s on 16 vCPUs (Intel Xeon)."]}}